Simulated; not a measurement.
{"what": "Modifying a surface, as before an etch: added HF, on GaN(0001), with three F for every four top Ga atoms", "coverage": "1 HF molecule in the cell, which is 1.0 per nm², or 1/12 for each (1×1) cell of the unreconstructed face", "series": "The coverage changes, through 1, 2, 4, 6 and 8 in the cell.", "method": "Plane-wave PAW DFT in our DFT code, with a smooth cutoff centred on 570 eV, a Γ-centred 2×2 mesh, a dipole correction, and Gaussian smearing of 0.02 eV, extrapolated to zero. Slabs and gases were relaxed in r²SCAN+rVV10. RPBE, rev-vdW-DF2 and HSE06 are single points on the r²SCAN+rVV10 structures and lattice, and of those only rev-vdW-DF2 has dispersion. The cell keeps the untreated lattice, so a modified layer can be strained. Energies have no zero-point, thermal or spin–orbit terms, and none is a barrier. Each slab's energy had a search for lower electronic states, spin-polarised ones included (a lighter one in HSE06). Each gas is the lowest of a few shapes, in each functional's own lowest spin, which needn't be the measured ground state.", "starting_surface": "Ga₄₈F₉H₉N₄₈, over 104.9 Å². The slab was cut from the bulk crystal, with 4 bilayers, and H on three in four of the back's N atoms, which fills its bands. The lowest 2 bilayers and those H are held. The top's arrangement is the lowest in DFT of several that annealing with the learned potential PET-MAD-S proposed. The slab is undoped, so the field of the crystal's spontaneous polarisation isn't screened by carriers. In the pattern that was calculated for this cell, two F in three lean into uneven bridges.", "search": "Basin hopping with short anneals, on the learned potentials PET-MAD-XS and PET-MAD-S (1.6), which have no spin, tried 3,628 structures, with the added atoms on the surface, in its bonds and beneath it. The lowest structures on like materials were also tried here, first on a learned potential. The surface's own atoms could move, but none was added or lost. A structure didn't count if a molecule had come off (but for a hydride that hydrogen bonds hold), if two like added atoms had bonded, if one lay among the held atoms, or if it stood over 6 Å above the starting top. DFT calculated 17 of them and relaxed 17, with PET-MAD-S choosing the optimiser's steps. The lowest in this cell needn't be the real surface's form, nor one that it can reach.", "known_errors": "This surface's values haven't been checked against measurements. On elemental metals, r²SCAN+rVV10 overbound 14 measured adatoms by a mean 12% of their bonds (0.41 eV), and RPBE erred by 5%. Against nine measured enthalpies of reactions among main-group gases, the bare electronic energies were off by a mean 2% (0.16 eV) in r²SCAN+rVV10, 8% in RPBE, 5% in rev-vdW-DF2 and 2% in HSE06. Against four of tungsten's fluorides, which also lack spin–orbit coupling, r²SCAN+rVV10 overbound by a mean 7% (0.9 eV). Removal energies haven't been checked against measurements, and aren't etch rates. They can jump by several eV between coverages, with how well the hole heals. Of about 1,600 whose remaining atoms another calculation also reached, a fifth were over 10% lower with the rest in its lowest known form. RPBE's removal energies can be far below the others'. In one test each on Si, TiN and HfO₂, relaxing the slabs in RPBE at its own volume raised them by 1, 5 and 19% (up to 0.65 eV), which closed under a fifth of that difference. A second search, twice as hard and from another seed, ended over 0.05 eV a cell above or below the first in 3 of 78 plain overlayers, and in 33 of 76 rebuilt layers. Those 33 differed by a median 3% of the mean reaction energy (0.04 eV), and four by over 10%. On the same structures and one k-point, VASP differed from our DFT code by a mean 0.7% in both 173 reaction energies (0.01 eV) and 100 removal energies (0.03 eV).", "lowest_structure_in_r²SCAN+rVV10": "The added atoms lie on the surface, and break none of its back bonds. Still whole: 1 of the 1 HF.", "reaction_energies_eV (negative is downhill)": [{"reaction": "HF(g) → HF(surface, split or whole)", "mean_from_the_starting_surface": {"r²SCAN+rVV10": -1.32, "RPBE": -0.45, "rev-vdW-DF2": -1.05, "HSE06": -0.88}, "methods_on_its_sign": "they agree"}], "taking_off_an_atom": {"about": "The energy to take one atom of the surface into the gas, alone or with ligands from within 5 Å. PET-MAD-S ranked up to 12 unlike atoms that have enough within that reach, mostly with only their own and the nearest others, and DFT relaxed what the easiest of those left behind. That had no further search, so each value is an upper bound on its reaction's energy in this cell. A lone atom was taken from a modified site. Bonds and moves are net changes, since a like atom can drop into the hole. Only these products were tried.", "from_this_surface": [{"leaves_as": "GaF₃(g)", "its_unpaired_electrons_in_r²SCAN+rVV10": 0, "energy_eV": {"r²SCAN+rVV10": 6.02, "RPBE": 4.03, "rev-vdW-DF2": 5.41, "HSE06": 4.91}, "methods_on_the_sign": "they agree", "bonds_cut": {"Ga–N": 3, "Ga–F": 5}, "net_bonds_gained_by_the_rest": {"Ga–F": -3}, "its_ligands": "It had 1 of its 3 ligands, and took 2 from other atoms.", "atoms_tried": 12, "largest_move_of_the_rest_Å": 1.43}]}, "the_modified_layer": {"about": "All in r²SCAN+rVV10, as means over each group. For the surface's own atoms, two numbers are the values before and after the modification. Bonds are judged by distance. A back bond joins two of the starting surface's atoms, other than H and terminal groups, and counts as broken once it's 25% longer or another atom has gone into it. ICOHP (more negative for a stronger covalent bond, and not a bond energy) and the bond order ICOBI come from our DFT code's own, still provisional projection, and compare only between bonds of the same elements. Bader's charges are left out where their basins are in doubt. Löwdin's depend on the projection, and show only trends. The starting surface already has atoms like the added ones, so which count as added, here and in the structure, goes only by matching their places, and differs from the net change. That also counts any contact that has only slipped across our limit for a bond, with hardly a move.", "added_atoms": [{"atoms": "1 F, bonded to 3 Ga", "height_over_those_Å": 1.24, "Bader_charge_e": -0.77, "Löwdin_charge_e": -0.45, "F–Ga": {"length_Å": 2.169, "range_Å": [2.05, 2.39], "ICOHP_eV": -2.64, "ICOBI": 0.25}}, {"atoms": "1 H, bonded to 1 F", "height_over_those_Å": 0.08, "Bader_charge_e": 0.74, "Löwdin_charge_e": 0.47, "H–F": {"length_Å": 1.077, "ICOHP_eV": -6.64, "ICOBI": 0.46}}], "net_change_in_the_count_of_F_atoms, by_their_bonds_to_atoms_other_than_H": {"F with 2": -2, "F with 3": 3}, "lowest_and_highest_added_atom_over_the_starting_top_Å": [-0.53, 0.15], "mean_distance_to_the_nearest_like_added_atom_Å": {"F": 11.01, "H": 11.01}, "the_surface's_atoms": [{"atoms": "1 F, bonded to 1 H of the added atoms", "rise_Å": 0.07, "Bader_charge_e": [-0.75, -0.75], "change_of_Löwdin_charge_e": 0.11}, {"atoms": "3 Ga, bonded to 1 F of the added atoms", "rise_Å": 0.05, "Bader_charge_e": [1.79, 1.84], "change_of_Löwdin_charge_e": 0.01, "back_bonds_an_atom": {"before": 3.7, "kept": 3.7}, "kept_back_bonds": {"to": "F, N", "length_Å": [1.943, 1.977], "ICOHP_eV": [-5.44, -5.12], "ICOBI": [0.614, 0.575]}}], "broken_back_bonds_in_the_cell": 0}, "levels_eV": {"about": "The edges are the highest filled and lowest empty levels on the mesh, from the vacuum over the top face. The whole slab's are often states of its untreated back, so the upper half's take only levels with a third or more of their weight above about the starting slab's middle, and can jump by 1 eV or more as a level crosses that share. They are a thin slab's, which may be surface states, and aren't the bulk's ionisation energy or electron affinity.", "edges": {"r²SCAN+rVV10": {"before": {"whole_slab": [-8.38, -5.87], "upper_half": [-8.38, -5.87]}, "after": {"whole_slab": [-7.74, -5.23], "upper_half": [-7.74, -5.23]}}, "HSE06": {"before": {"whole_slab": [-8.98, -5.65], "upper_half": [-8.98, -4.97]}, "after": {"whole_slab": [-8.32, -5.0], "upper_half": [-8.32, -4.32]}}}, "rise_of_the_vacuum_level_over_the_held_atoms'_potential": {"r²SCAN+rVV10": -0.64, "RPBE": -0.62, "rev-vdW-DF2": -0.62, "HSE06": -0.65}}, "other_structures": {"others_that_r²SCAN+rVV10_relaxed_to_within_0.01_to_0.2_eV_a_cell": 5, "some_with_other_sites_or_bonds (which needn't be the next lowest)": [{"r²SCAN+rVV10_energy_above_this_one_eV_a_cell": 0.0, "added_atoms": "1 F bonded to 1 Ga; 1 H bonded to 2 F. Broken bonds of the surface's own: 2."}, {"r²SCAN+rVV10_energy_above_this_one_eV_a_cell": 0.12, "added_atoms": "1 F bonded to 1 Ga; 1 H bonded to 1 F. Broken bonds of the surface's own: 4. New ones: 1."}]}, "structure": {"about": "Relaxed in r²SCAN+rVV10, in Cartesian Å, and without its 81 deepest atoms.", "cell": [[11.006, 0.0, 0.0], [-5.503, 9.531, 0.0], [0.0, 0.0, 31.0]], "added": ["H 8.79 0.77 13.32", "F -0.25 9.53 12.65"], "others": ["F 7.82 0.29 13.24", "F 9.81 1.44 13.17", "F 4.58 7.91 13.16", "F 2.46 4.48 12.69", "F 0.04 5.96 12.69", "F 5.55 3.56 12.68", "F 7.98 5.04 12.68", "F 2.88 1.46 12.63", "F -2.62 8.06 12.63", "Ga -0.94 8.03 11.43", "Ga 4.56 1.50 11.42", "Ga 1.74 6.16 11.41", "Ga 7.23 3.37 11.40", "Ga -3.52 9.52 11.40", "Ga 7.29 0.01 11.39", "Ga 4.57 7.92 11.38", "Ga 1.94 3.16 11.36", "Ga -3.56 6.39 11.36", "Ga -0.90 4.87 11.32", "Ga 4.60 4.67 11.32", "Ga 10.06 1.59 11.31", "N 9.13 3.23 10.86", "N 3.63 6.29 10.85", "N 0.95 7.89 10.84", "N 0.91 1.57 10.84", "N 6.44 1.65 10.81", "N -4.58 7.96 10.80", "N 3.64 9.52 10.75", "N 3.72 3.11 10.66", "N -1.78 6.42 10.66", "N 6.39 4.90 10.63", "N 0.88 4.63 10.62", "N -1.80 9.53 10.57"]}, "run_times": ["r²SCAN+rVV10 relaxation of the starting surface in our DFT code, with other functionals' single points (114 atoms): 426 s on 16 vCPUs (AMD EPYC).", "r²SCAN+rVV10 relaxations of a gas in our DFT code, with other functionals' single points, 2 runs (2 to 4 atoms): 88 to 1,851 s each on 8 vCPUs (AMD EPYC, Intel Xeon).", "relaxations with the treatment undone, on the learned potential PET-MAD-S (1.6): 33 s on 16 vCPUs (AMD EPYC 9755).", "HSE06 single points in our DFT code, from r²SCAN+rVV10's states, 2 runs (114 to 116 atoms): 50 to 60 s each on one H100.", "basin hopping on the learned potentials PET-MAD-XS and PET-MAD-S (1.6), 2 runs (116 atoms): 1,402 to 1,580 s each on 16 vCPUs (AMD EPYC).", "r²SCAN+rVV10 relaxations of a coverage's candidates in our DFT code, with other functionals' single points, 2 runs (116 atoms): 458 to 4,351 s each on 16 vCPUs (AMD EPYC, Intel Xeon).", "relaxations with a learned potential, and not DFT (116 atoms): 2 s on one shared H100.", "r²SCAN+rVV10 relaxations of the surfaces that products leave behind, in our DFT code, with other functionals' single points (112 atoms): 2,270 s on 16 vCPUs (Intel Xeon)."]}